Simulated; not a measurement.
{"formula": "Ba2CaWO6", "space_group": "R-3", "property": "orbital make-up of the electronic states", "method": {"name": "r²SCAN, with Löwdin's projections of the states", "program": "our DFT code", "known_error": "In our tests on 61 crystals, our DFT code and VASP agreed within 0.05 eV on a centre and 1 point on a share nine times in ten, but another choice of orbitals often changes a share by 10 to 60% of itself, and typically moves a centre by 0.1 eV, or by 0.3 for an early metal's d and 0.7 for a metal's p."}, "notes": ["Our DFT code projects the states on free atoms' orbitals, made orthogonal by Löwdin's method, and our own script averages over energy, so counts and shares are approximate.", "A shell's centre is the mean energy of the middle 80% of its filled states, over all its element's atoms, and its marks are the means around their 10% and 90% points. Its count includes its share of the bonds, so a formally empty shell has one too.", "What a shell has below the lowest energy that is counted, as in the 2s bands of N, O and F, is left out, so its count can be short.", "Energies are from the valence-band top, and states are counted down to −12 eV, or −17 for Ba 5p. A shell may have gaps between its marks, so its centre is a mean and needn't be a level. Weight in a distant band can pull a mark far out, and the centre too.", "The shares of the highest filled and the lowest empty state are means over any states that are degenerate with them. Those within 0.3 eV can differ, since a flatter band nearby can outweigh that state.", "The rest of the states lies in shells that aren't named, such as most elements' outer s, or in no orbital, as between the atoms. Most metals' empty p shells aren't projected on, so their neighbours' counts and shares take in part of that weight.", "The empty d shells of Ba and Ca are projected on for the shares, and not for the counts.", "The d shells of Ba and Ca are wide enough to take in part of the neighbours' states, so their weight in the filled states can be too high.", "These states are calculated without spin–orbit coupling, which would split Ba 5p and W 5d.", "The remaining notes are on the crystal's structure and ground state.", "In a wide-gap oxide of Ti, V, Nb, Ta, Mo or W, the gap in r²SCAN is typically 0 to 15% below the measured edge of absorption, by our tests."], "values": {"filled_shells": {"Ba 5p": {"electrons_per_atom": 5.9, "centre_eV": -10.63, "lower_mark_eV": -10.9, "upper_mark_eV": -10.0}, "W 5d": {"electrons_per_atom": 3.1, "centre_eV": -3.77, "lower_mark_eV": -4.2, "upper_mark_eV": -3.4}, "O 2p": {"electrons_per_atom": 5.1, "centre_eV": -1.75, "lower_mark_eV": -3.9, "upper_mark_eV": -0.3}}, "shares_within_0.3_eV_of_the_valence_band_top_percent": {"O 2p": 96, "Ba 5d": 2, "the rest": 2}, "shares_within_0.3_eV_of_the_conduction_band_bottom_percent": {"W 5d": 61, "O 2p": 15, "Ba 5d": 11, "Ca 3d": 10, "the rest": 3}, "shares_of_the_highest_filled_state_percent": {"O 2p": 96, "Ba 5d": 3, "the rest": 1}, "shares_of_the_lowest_empty_state_percent": {"W 5d": 63, "Ba 5d": 12, "Ca 3d": 11, "O 2p": 10, "the rest": 3}}, "structure": {"cell": {"a": 5.952, "c": 14.505}, "sites": [["Ba", "6c", 0, 0, 0.2502], ["Ca", "3a", 0, 0, 0], ["W", "3b", 0, 0, 0.5], ["O", "18f", 0.03, 0.4844, 0.2432]], "relaxed_in": "r²SCAN", "starting_structure": "a calculated one from the Alexandria database"}, "ground_state": {"method": "r²SCAN", "program": "our DFT code", "energy_above_hull_meV_per_atom": 0, "magnetic_order": "none"}, "notes_on_the_results": {"notes": ["The highest energy at which Ba 5p holds most of the states is −10.40 eV, and the next band begins 5.90 eV above that."]}, "run_times": {"this_property": ["Our DFT code, r²SCAN single point with density of states, 2 runs (10 atoms, 5×5×5 k-mesh, 12×12×12 k-mesh for the density of states): 17 to 21 s each on 16 vCPUs (AMD EPYC).", "Of these, the runs added for the analysis of the shells (methods run: r²SCAN) used 5.6 vCPU-minutes.", "Of these, the runs added for the analysis of the band edges (methods run: r²SCAN) used 4.5 vCPU-minutes.", "A calculation may also rest on runs that weren't added for it."]}}